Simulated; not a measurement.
{"series": "added S, on bare Au(100)", "what_changes": "the coverage", "about": "These values are gathered from the members' own records, and the series may have further members that aren't given here. A pair of members is compared in the methods that have both. The methods disagree on it if two put it in opposite orders, each by more than any stated margin, and it's otherwise too close to tell if one is within that margin. Signs are counted likewise. A percentage is null where the mean size is within the margin. Agreement between methods doesn't show that they're right.", "quantities": [{"quantity": "the mean energy of 1/2 S₂(g) → S(surface), in eV", "methods_and_checks": ["r²SCAN+rVV10, on the lowest structures that a search on learned potentials and DFT's relaxations found. A mean or a change counts from the starting surface. RPBE and rev-vdW-DF2 are single points on the r²SCAN+rVV10 structures and lattice, and of those only rev-vdW-DF2 has dispersion. The cell keeps the untreated lattice, so a modified layer can be strained. Energies have no zero-point, thermal or spin–orbit terms, and none is a barrier. Against measurements, r²SCAN+rVV10 overbound atoms on metals by a mean 12% of their bonds (28% for halogens), where RPBE erred by 5%, and its shifts of levels were off by 38%. Both missed our marks."], "members": [{"member": "0.7 per nm², or 1/16 for each (1×1) cell of the unreconstructed face", "note": "The added atoms lie on the surface, and break none of its back bonds.", "r²SCAN+rVV10": -1.49, "RPBE": -0.76, "rev-vdW-DF2": -1.31}, {"member": "3.0 per nm², or 1/4 for each (1×1) cell of the unreconstructed face", "note": "The added atoms lie on the surface, and break none of its back bonds.", "r²SCAN+rVV10": -1.54, "RPBE": -0.85, "rev-vdW-DF2": -1.38}, {"member": "5.9 per nm², or 1/2 for each (1×1) cell of the unreconstructed face", "note": "Back bonds broken in the cell: 28. Added atoms that lie beneath a neighbour: 2. Atoms other than H, N, O, S and halogens that lie over 1.2 Å from the starting places that they best match: 8 Au (up to 4.4 Å; 4 lifted by over 1.5 Å, and at most 2.2). With so many moved, another matching of the atoms could give far fewer broken and new bonds. New bonds among the surface's own atoms: 6 Au–Au.", "r²SCAN+rVV10": -1.27, "RPBE": -0.8, "rev-vdW-DF2": -1.18}, {"member": "8.9 per nm², or 3/4 for each (1×1) cell of the unreconstructed face", "note": "Back bonds broken in the cell: 40. Added atoms that lie beneath a neighbour: 4. Atoms other than H, N, O, S and halogens that lie over 1.2 Å from the starting places that they best match: 12 Au (up to 2.8 Å; 4 lifted by over 1.5 Å, and at most 2.8). With so many moved, another matching of the atoms could give far fewer broken and new bonds. New bonds among the surface's own atoms: 4 Au–Au.", "r²SCAN+rVV10": -1.06, "RPBE": -0.59, "rev-vdW-DF2": -1.0}, {"member": "11.9 per nm², or 1 for each (1×1) cell of the unreconstructed face", "note": "Back bonds broken in the cell: 91. Added atoms that lie beneath a neighbour: 8. Atoms other than H, N, O, S and halogens that lie over 1.2 Å from the starting places that they best match: 20 Au (up to 3.4 Å; 12 lifted by over 1.5 Å, and at most 3.3). With so many moved, another matching of the atoms could give far fewer broken and new bonds.", "r²SCAN+rVV10": -0.94, "RPBE": -0.65, "rev-vdW-DF2": -0.92}, {"member": "17.8 per nm², or 3/2 for each (1×1) cell of the unreconstructed face", "note": "Back bonds broken in the cell: 150. Added atoms that lie beneath a neighbour: 13. Atoms other than H, N, O, S and halogens that lie over 1.2 Å from the starting places that they best match: 31 Au (up to 7.1 Å; 24 lifted by over 1.5 Å, and at most 6.9). With so many moved, another matching of the atoms could give far fewer broken and new bonds. New bonds among the surface's own atoms: 14 Au–Au.", "r²SCAN+rVV10": -0.86, "RPBE": -0.59, "rev-vdW-DF2": -0.85}], "agreement": {"margin": 0.03, "all methods": {"on_each_member's_sign": {"agree": 6, "disagree": 0}, "on_each_pair's_order": {"agree": 12, "disagree": 2, "too_close_to_tell": 1}}, "RPBE against r²SCAN+rVV10": {"on_each_member's_sign": {"agree": 6, "disagree": 0}, "on_each_pair's_order": {"agree": 12, "disagree": 2, "too_close_to_tell": 1}, "mean_difference": 0.487, "mean_absolute_difference_as_percent_of_the_mean_size": 40.8, "mean_absolute_difference_in_changes_between_members_as_percent_of_their_mean_size": 66.5}, "rev-vdW-DF2 against r²SCAN+rVV10": {"on_each_member's_sign": {"agree": 6, "disagree": 0}, "on_each_pair's_order": {"agree": 15, "disagree": 0}, "mean_difference": 0.0867, "mean_absolute_difference_as_percent_of_the_mean_size": 7.3, "mean_absolute_difference_in_changes_between_members_as_percent_of_their_mean_size": 24.7}}}, {"quantity": "the change of the work function, in eV", "methods_and_checks": [{"for": ["0.7 per nm², or 1/16 for each (1×1) cell of the unreconstructed face", "3.0 per nm², or 1/4 for each (1×1) cell of the unreconstructed face"], "about": "r²SCAN+rVV10, on the lowest structures that a search on learned potentials and DFT's relaxations found. A mean or a change counts from the starting surface. RPBE and rev-vdW-DF2 are single points on the r²SCAN+rVV10 structures and lattice, and of those only rev-vdW-DF2 has dispersion. The cell keeps the untreated lattice, so a modified layer can be strained. Energies have no zero-point, thermal or spin–orbit terms, and none is a barrier. Against measurements, r²SCAN+rVV10 overbound atoms on metals by a mean 12% of their bonds (28% for halogens), where RPBE erred by 5%, and its shifts of levels were off by 38%. Both missed our marks."}, {"for": ["5.9 per nm², or 1/2 for each (1×1) cell of the unreconstructed face", "8.9 per nm², or 3/4 for each (1×1) cell of the unreconstructed face", "11.9 per nm², or 1 for each (1×1) cell of the unreconstructed face", "17.8 per nm², or 3/2 for each (1×1) cell of the unreconstructed face"], "about": "r²SCAN+rVV10, on the lowest structures that a search on learned potentials and DFT's relaxations found. A mean or a change counts from the starting surface. RPBE and rev-vdW-DF2 are single points on the r²SCAN+rVV10 structures and lattice, and of those only rev-vdW-DF2 has dispersion. The cell keeps the untreated lattice, so a modified layer can be strained. Energies have no zero-point, thermal or spin–orbit terms, and none is a barrier. Against measurements, r²SCAN+rVV10 overbound atoms on metals by a mean 12% of their bonds (28% for halogens), where RPBE erred by 5%, and its shifts of levels were off by 38%. Both missed our marks. A rebuilt layer's shift of levels depends on the structure that its search ended in, which all the methods share. In 76 such layers a second search moved it by a mean 22% (0.24 eV) in r²SCAN+rVV10, and by up to 2 eV, with a change of sign. It moved 78 plain overlayers' shifts by a mean 4%, and seven of those by 0.05 to 0.5 eV."}], "members": [{"member": "0.7 per nm², or 1/16 for each (1×1) cell of the unreconstructed face", "r²SCAN+rVV10": 0.08, "RPBE": 0.08, "rev-vdW-DF2": 0.05}, {"member": "3.0 per nm², or 1/4 for each (1×1) cell of the unreconstructed face", "r²SCAN+rVV10": 0.19, "RPBE": 0.19, "rev-vdW-DF2": 0.09}, {"member": "5.9 per nm², or 1/2 for each (1×1) cell of the unreconstructed face", "r²SCAN+rVV10": 0.5, "RPBE": 0.47, "rev-vdW-DF2": 0.34}, {"member": "8.9 per nm², or 3/4 for each (1×1) cell of the unreconstructed face", "r²SCAN+rVV10": 0.68, "RPBE": 0.65, "rev-vdW-DF2": 0.49}, {"member": "11.9 per nm², or 1 for each (1×1) cell of the unreconstructed face", "r²SCAN+rVV10": 0.89, "RPBE": 0.82, "rev-vdW-DF2": 0.7}, {"member": "17.8 per nm², or 3/2 for each (1×1) cell of the unreconstructed face", "r²SCAN+rVV10": 0.87, "RPBE": 0.8, "rev-vdW-DF2": 0.68}], "agreement": {"margin": 0.03, "all methods": {"on_each_member's_sign": {"agree": 6, "disagree": 0}, "on_each_pair's_order": {"agree": 14, "disagree": 0, "too_close_to_tell": 1}}, "RPBE against r²SCAN+rVV10": {"on_each_member's_sign": {"agree": 6, "disagree": 0}, "on_each_pair's_order": {"agree": 14, "disagree": 0, "too_close_to_tell": 1}, "mean_difference": -0.0333, "mean_absolute_difference_as_percent_of_the_mean_size": 6.2, "mean_absolute_difference_in_changes_between_members_as_percent_of_their_mean_size": 8.9}, "rev-vdW-DF2 against r²SCAN+rVV10": {"on_each_member's_sign": {"agree": 6, "disagree": 0}, "on_each_pair's_order": {"agree": 14, "disagree": 0, "too_close_to_tell": 1}, "mean_difference": -0.143, "mean_absolute_difference_as_percent_of_the_mean_size": 26.8, "mean_absolute_difference_in_changes_between_members_as_percent_of_their_mean_size": 17.5}}}, {"quantity": "the energy to take off Au(g), in eV", "methods_and_checks": ["r²SCAN+rVV10. Each value is one local removal from the lowest structure that a search found, with ligands from within 5 Å. What stays behind was only relaxed, so a value is an upper bound, and can jump by several eV between members with the atom that was within reach and how well its hole heals. All the methods share those structures, so their agreement doesn't make such a jump a trend in etching. None has been checked against a measurement. RPBE and rev-vdW-DF2 are single points on the r²SCAN+rVV10 structures and lattice, and of those only rev-vdW-DF2 has dispersion. The cell keeps the untreated lattice, so a modified layer can be strained. Energies have no zero-point, thermal or spin–orbit terms, and none is a barrier."], "members": [{"member": "0.7 per nm², or 1/16 for each (1×1) cell of the unreconstructed face", "note": "Bonds cut: 8 Au–Au and 1 Au–S.", "r²SCAN+rVV10": 4.09, "RPBE": 2.52, "rev-vdW-DF2": 3.61}, {"member": "3.0 per nm², or 1/4 for each (1×1) cell of the unreconstructed face", "note": "Bonds cut: 8 Au–Au and 1 Au–S.", "r²SCAN+rVV10": 4.01, "RPBE": 2.44, "rev-vdW-DF2": 3.54}, {"member": "5.9 per nm², or 1/2 for each (1×1) cell of the unreconstructed face", "note": "Bonds cut: 9 Au–Au and 1 Au–S.", "r²SCAN+rVV10": 4.16, "RPBE": 3.04, "rev-vdW-DF2": 3.77}, {"member": "8.9 per nm², or 3/4 for each (1×1) cell of the unreconstructed face", "note": "Bonds cut: 2 Au–Au and 2 Au–S.", "r²SCAN+rVV10": 3.53, "RPBE": 2.21, "rev-vdW-DF2": 3.1}, {"member": "11.9 per nm², or 1 for each (1×1) cell of the unreconstructed face", "note": "Bonds cut: 2 Au–Au and 2 Au–S.", "r²SCAN+rVV10": 4.02, "RPBE": 3.2, "rev-vdW-DF2": 3.63}, {"member": "17.8 per nm², or 3/2 for each (1×1) cell of the unreconstructed face", "note": "Bonds cut: 2 Au–Au and 2 Au–S.", "r²SCAN+rVV10": 4.04, "RPBE": 3.26, "rev-vdW-DF2": 3.65}], "agreement": {"margin": 0.03, "all methods": {"on_each_member's_sign": {"agree": 6, "disagree": 0}, "on_each_pair's_order": {"agree": 8, "disagree": 4, "too_close_to_tell": 3}}, "RPBE against r²SCAN+rVV10": {"on_each_member's_sign": {"agree": 6, "disagree": 0}, "on_each_pair's_order": {"agree": 8, "disagree": 4, "too_close_to_tell": 3}, "mean_difference": -1.2, "mean_absolute_difference_as_percent_of_the_mean_size": 30.1, "mean_absolute_difference_in_changes_between_members_as_percent_of_their_mean_size": 187.7}, "rev-vdW-DF2 against r²SCAN+rVV10": {"on_each_member's_sign": {"agree": 6, "disagree": 0}, "on_each_pair's_order": {"agree": 10, "disagree": 1, "too_close_to_tell": 4}, "mean_difference": -0.425, "mean_absolute_difference_as_percent_of_the_mean_size": 10.7, "mean_absolute_difference_in_changes_between_members_as_percent_of_their_mean_size": 21.4}}}]}